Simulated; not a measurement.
{"material": "YOs2", "structure_type": "space group P6_3/mmc", "space_group": "P6_3/mmc (194)", "method": "Plane-wave PAW DFT, on a perfect, fully ordered crystal. r²SCAN, PBEsol and RPBE each relaxed it at 0 K within its space group, and searched its primitive cell for a lower electronic or magnetic state. Each keeps its own lattice. The main method is r²SCAN, whose lattice and moments any further method takes, with no such search. Spin–orbit coupling is left out unless it's named. Each film or square line is a flawless single crystal at 295 K, with the bulk's bands, and with walls that are assumed to scatter every electron diffusely. Grain boundaries, liners, surface states and confinement are left out, so the narrowest widths only show that model's limit. It's solved in the relaxation-time approximation, in which each state takes the transport time of the nearest patch of the Fermi surface in the bulk's full Boltzmann solution for scattering by phonons. A mean is over 192 evenly spread orientations, as for long grains in series.", "lab_check": "This model passed its lab check on elemental metals' films. With diffuse faces the main method differed from 16 measured rises in resistivity of thin single-crystal films, of 6 elemental metals and nearly all from one laboratory, by 39% on average (12 too low), where our limit for passing is 50%, and gave about half of the one magnet's. It differed from 12 less certain values by a factor of 1.5 on average. An earlier study of this model missed a stricter limit on more films. Lines are unchecked. No compound has a firm check.", "conventional_cell_by_method": {"r²SCAN": {"a_A": 5.2763, "c_A": 8.8975}, "PBEsol": {"a_A": 5.2602, "c_A": 8.784}, "RPBE": {"a_A": 5.3419, "c_A": 8.929}}, "primitive_cell_in_r²SCAN": {"vectors_A": [[5.2763, 0.0, 0.0], [-2.6382, 4.5694, 0.0], [0.0, 0.0, 8.8975]], "fractional_sites": [["Y", 0.3333, 0.6667, 0.0658], ["Y", 0.6667, 0.3333, 0.5658], ["Y", 0.6667, 0.3333, 0.9342], ["Y", 0.3333, 0.6667, 0.4342], ["Os", 0.0, 0.0, 0.0], ["Os", 0.0, 0.0, 0.5], ["Os", 0.8288, 0.6575, 0.25], ["Os", 0.3425, 0.1712, 0.25], ["Os", 0.8288, 0.1712, 0.25], ["Os", 0.1712, 0.3425, 0.75], ["Os", 0.6575, 0.8288, 0.75], ["Os", 0.1712, 0.8288, 0.75]]}, "doubts": ["Some of these results are doubtful; see the notes after them."], "largest_difference_from_a_fuller_solution_on_the_Cartesian_axes_at_5_to_20_nm_percent": {"PBEsol": 0.2, "RPBE": 0.2, "r²SCAN with spin–orbit coupling": 0.3}, "widths_nm": [2, 3, 4, 5, 7, 10, 15, 20, 30, 50], "mean_resistivity_uohm_cm": {"PBEsol": {"bulk": 73.5, "film": [103.0, 92.6, 87.6, 84.6, 81.2, 78.8, 76.9, 76.1, 75.2, 74.5], "line": [130.0, 111.0, 101.0, 95.2, 88.7, 83.9, 80.3, 78.6, 76.9, 75.5]}, "RPBE": {"bulk": 96.6, "film": [128.0, 117.0, 111.0, 108.0, 105.0, 102.0, 100.0, 99.3, 98.3, 97.6], "line": [157.0, 136.0, 126.0, 120.0, 113.0, 108.0, 104.0, 102.0, 100.0, 98.7]}, "r²SCAN with spin–orbit coupling": {"bulk": 134.0, "film": [170.0, 157.0, 151.0, 147.0, 143.0, 140.0, 138.0, 137.0, 136.0, 135.0], "line": [205.0, 180.0, 168.0, 161.0, 153.0, 147.0, 142.0, 140.0, 138.0, 136.0]}}, "least_and_most_of_the_orientations_tried_in_PBEsol_uohm_cm": {"film": {"5 nm": [51.7, 99.7], "10 nm": [49.7, 92.7], "20 nm": [48.7, 89.4]}, "line": {"5 nm": [55.6, 111.0], "10 nm": [51.6, 98.2], "20 nm": [49.7, 92.2]}}, "by_top_face_in_PBEsol_uohm_cm": {"(0001), with the current along [11-20]": {"film": {"5 nm": 96.3, "10 nm": 91.2, "20 nm": 88.7}, "line": {"5 nm": 109.0, "10 nm": 97.3, "20 nm": 91.7}}, "(0001), with the current at right angles to [11-20]": {"film": {"5 nm": 96.3, "10 nm": 91.2, "20 nm": 88.7}, "line": {"5 nm": 110.0, "10 nm": 97.5, "20 nm": 91.8}}, "(10-10), with the current along [-12-10]": {"film": {"5 nm": 99.2, "10 nm": 92.5, "20 nm": 89.4}, "line": {"5 nm": 109.0, "10 nm": 97.3, "20 nm": 91.7}}, "(10-10), with the current at right angles to [-12-10]": {"film": {"5 nm": 51.7, "10 nm": 49.7, "20 nm": 48.7}, "line": {"5 nm": 55.6, "10 nm": 51.6, "20 nm": 49.7}}, "(11-20), with the current along [0001]": {"film": {"5 nm": 51.8, "10 nm": 49.7, "20 nm": 48.7}, "line": {"5 nm": 55.6, "10 nm": 51.6, "20 nm": 49.7}}, "(11-20), with the current at right angles to [0001]": {"film": {"5 nm": 99.7, "10 nm": 92.7, "20 nm": 89.4}, "line": {"5 nm": 110.0, "10 nm": 97.5, "20 nm": 91.8}}, "(10-11), with the current along [-12-10]": {"film": {"5 nm": 99.2, "10 nm": 92.5, "20 nm": 89.3}, "line": {"5 nm": 110.0, "10 nm": 97.8, "20 nm": 91.9}}, "(10-11), with the current at right angles to [-12-10]": {"film": {"5 nm": 65.0, "10 nm": 60.2, "20 nm": 58.0}, "line": {"5 nm": 70.7, "10 nm": 63.1, "20 nm": 59.4}}}, "no_result": {"r²SCAN": "Its harmonic phonons have imaginary modes, of up to 2.7i meV, beside which the resistivity has no converged value. With any such modes left out, the bulk's mean came to 98.2 µΩ cm at 295 K, which may be far off."}, "mean_resistivity_of_a_10_nm_line": {"range_across_methods_as_percent_of_their_mean": 56.0, "over_copper's_in_the_same_functional": {"PBEsol": 10.5, "RPBE": 12.4, "r²SCAN with spin–orbit coupling": 18.1}}, "mean_resistivity_of_a_5_nm_line": {"range_across_methods_as_percent_of_their_mean": 52.0, "over_copper's_in_the_same_functional": {"PBEsol": 6.63, "RPBE": 7.76, "r²SCAN with spin–orbit coupling": 11.1}}, "notes_on_the_results": {"doubts": ["In r²SCAN, PBEsol, RPBE and r²SCAN with spin–orbit coupling the program warned that its phonons hadn't converged with their meshes.", "Its lattice has imaginary harmonic phonons at 295 K in r²SCAN, of up to 2.7i meV. Whether the real crystal keeps this structure wasn't calculated.", "By 295 K its mean free path is as short as 1 nm, or a few atomic spacings, where the Boltzmann equation is unreliable."]}, "run_times": ["r²SCAN relaxation of the crystal, with a search for lower electronic states, in the DFT code (12 atoms): 382 s on 32 vCPUs (AMD EPYC 9755).", "PBEsol relaxation of the crystal, with a search for lower electronic states, in the DFT code (12 atoms): 106 s on 32 vCPUs (AMD EPYC 9755).", "RPBE relaxation of the crystal, with a search for lower electronic states, in the DFT code (12 atoms): 68 s on 32 vCPUs (AMD EPYC).", "r²SCAN phonons and phonon-limited resistivity, in the DFT code (12 atoms): 2,077 s on 32 vCPUs (AMD EPYC).", "PBEsol phonons and phonon-limited resistivity, in the DFT code (12 atoms): 1,713 s on 32 vCPUs (Intel Xeon).", "RPBE phonons and phonon-limited resistivity, in the DFT code (12 atoms): 1,755 s on 32 vCPUs (AMD EPYC).", "r²SCAN with spin–orbit coupling phonons and phonon-limited resistivity, in the DFT code (12 atoms): 35,475 s on 32 vCPUs (Intel Xeon)."]}